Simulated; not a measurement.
{"material": "amorphous Y₀.₈Si₀.₂O₁.₆ on monolayer WS₂", "family": "amorphous insulators on monolayer channels", "design": {"channel": "WS2", "host": "Y", "guest": "Si", "share": 0.2, "nitrogen": 0}, "what": "one cell of amorphous Y₀.₈Si₀.₂O₁.₆", "formula": "Y32O64Si8", "method": "Quenched from the melt with the learned potential PET-MAD, which also gave the vibrations, and relaxed with its cell in r²SCAN (our DFT code). The gap with vibrations is from one snapshot, so its difference from the gap at rest is noisy. A gap is at Γ. It passes over one filled level for every 20 anions, and up to as many empty ones that are spread over fewer than ten atoms. The optical permittivity is from r²SCAN in VASP.", "check_against_measurements": {"summary": "This method failed its check, against 20 barriers for holes by photoemission on MoS₂ and WS₂ of one or more layers. A change of insulator was 1.31 eV off (root mean square), where 0.5 was allowed and predicting no change gives 1.28. The values were 1.0 eV off, and the worst, one each of TiO₂ and ZnO, 2.5 eV. Three changes of channel on silica were 0.95 eV off, against 0.57. Six conduction edges by internal photoemission were from 0.4 eV too low to 1.4 eV too high. These figures are from before hydrogen was tethered to the anions in the melt. The channel's gap, which the barrier for electrons subtracts, is unchecked, as are the density, the permittivity and the bonds.", "properties": {}}, "caveats": ["By our own rule, a cell is partly crystallised if its cations' strongest Bragg peak is over half a perfect crystal's. Glassy ones have 0.15 to 0.4 of it, and some lie between.", "The hybrid's gaps of these glasses can miss those of real films by about 2 eV either way. Silica's is 9.9 eV against a measured 8.9 (Afanas'ev and Stesmans, 2000)."], "quench_ps": 13.8, "partly_crystallised": false, "density_g_cm3": 4.431, "optical_permittivity_zz": 3.385, "gap_ev": {"r2scan": 4.294, "hse06": 5.314, "dielectric_dependent_pbe0": 6.459, "dielectric_dependent_pbe0_with_vibrations": 6.238}, "cations": {"Si": {"anions_around": 4.0, "median_bond_angstrom": 1.635}, "Y": {"anions_around": 6.438, "median_bond_angstrom": 2.307}}, "largest_force_left_ev_angstrom": 0.044, "structure_from_learned_potential": {"lattice_angstrom": [[11.552, 0.0, 0.0], [0.0, 11.552, 0.0], [0.0, 0.0, 11.552]], "sites_fractional": [["Si", 0.5126, 0.8228, 0.3999], ["O", 0.948, 0.0964, 0.213], ["O", 0.7144, 0.3835, 0.8608], ["Y", 0.5495, 0.6905, 0.6678], ["Y", 0.7073, 0.9326, 0.5326], ["O", 0.0777, 0.3524, 0.1141], ["O", 0.5759, 0.1015, 0.5739], ["Y", 0.8918, 0.3713, 0.7826], ["O", 0.4192, 0.91, 0.3435], ["O", 0.2357, 0.9116, 0.1627], ["O", 0.9396, 0.6589, 0.4613], ["Y", 0.8258, 0.1935, 0.3343], ["O", 0.27, 0.8192, 0.5733], ["O", 0.0803, 0.5515, 0.2355], ["Y", 0.7229, 0.2394, 0.0008], ["Si", 0.2915, 0.2141, 0.1187], ["Y", 0.0401, 0.181, 0.063], ["O", 0.6471, 0.8491, 0.361], ["Si", 0.288, 0.691, 0.6245], ["Y", 0.8558, 0.7794, 0.7246], ["O", 0.9689, 0.894, 0.5978], ["Si", 0.7921, 0.4508, 0.1917], ["Y", 0.5591, 0.0557, 0.7719], ["O", 0.3742, 0.0154, 0.7195], ["O", 0.7008, 0.1511, 0.8414], ["O", 0.5398, 0.551, 0.8267], ["O", 0.7843, 0.7476, 0.9033], ["Y", 0.7257, 0.5667, 0.9186], ["O", 0.9744, 0.876, 0.8368], ["O", 0.0304, 0.7051, 0.0731], ["O", 0.0293, 0.9996, 0.9963], ["O", 0.2387, 0.1557, 0.5972], ["Y", 0.0633, 0.0623, 0.5964], ["Y", 0.2133, 0.7396, 0.0977], ["O", 0.7873, 0.0247, 0.3949], ["Y", 0.74, 0.9647, 0.2183], ["O", 0.619, 0.5198, 0.5848], ["O", 0.9692, 0.1941, 0.4633], ["Y", 0.8547, 0.0516, 0.8481], ["Si", 0.9845, 0.3009, 0.5541], ["O", 0.7534, 0.9539, 0.7204], ["Si", 0.0911, 0.9437, 0.8815], ["Y", 0.5409, 0.2551, 0.2388], ["Y", 0.9087, 0.8316, 0.0208], ["Y", 0.6395, 0.697, 0.2184], ["O", 0.546, 0.8254, 0.7927], ["Y", 0.5552, 0.3826, 0.7415], ["O", 0.6829, 0.3759, 0.1423], ["O", 0.386, 0.6108, 0.5619], ["Y", 0.0509, 0.5145, 0.0369], ["Y", 0.1102, 0.9955, 0.2743], ["Y", 0.8045, 0.5635, 0.5501], ["Y", 0.3475, 0.996, 0.522], ["O", 0.4922, 0.4417, 0.2724], ["O", 0.0346, 0.458, 0.8536], ["O", 0.3374, 0.6883, 0.7582], ["O", 0.8109, 0.7875, 0.1806], ["O", 0.1919, 0.1758, 0.2123], ["O", 0.2843, 0.3701, 0.7167], ["O", 0.4122, 0.1444, 0.1441], ["O", 0.1616, 0.9842, 0.4549], ["O", 0.6857, 0.1482, 0.1802], ["O", 0.2851, 0.4283, 0.3504], ["O", 0.1597, 0.6335, 0.6239], ["O", 0.3434, 0.5793, 0.1647], ["O", 0.8351, 0.5721, 0.7405], ["O", 0.7746, 0.9739, 0.0048], ["Y", 0.9433, 0.6741, 0.2707], ["O", 0.2273, 0.5752, 0.9583], ["O", 0.7242, 0.7419, 0.5941], ["Y", 0.4224, 0.6002, 0.9784], ["Y", 0.4948, 0.5112, 0.4492], ["O", 0.3901, 0.7765, 0.0146], ["O", 0.1885, 0.8533, 0.9175], ["O", 0.5061, 0.6848, 0.3648], ["O", 0.8502, 0.5107, 0.0746], ["O", 0.4723, 0.2287, 0.8048], ["O", 0.5857, 0.8739, 0.1478], ["O", 0.3396, 0.3491, 0.139], ["O", 0.641, 0.254, 0.4053], ["O", 0.0533, 0.8188, 0.31], ["O", 0.7586, 0.5571, 0.2815], ["Y", 0.1914, 0.5207, 0.7805], ["Y", 0.3625, 0.8677, 0.8397], ["O", 0.8742, 0.3845, 0.5766], ["O", 0.5118, 0.8509, 0.5394], ["O", 0.4262, 0.1757, 0.4125], ["O", 0.1236, 0.0431, 0.7884], ["Y", 0.6235, 0.8465, 0.9643], ["O", 0.8998, 0.2275, 0.9393], ["Y", 0.0871, 0.3843, 0.2957], ["Y", 0.4159, 0.9523, 0.1335], ["Y", 0.2901, 0.182, 0.7914], ["Si", 0.3569, 0.4578, 0.2308], ["O", 0.6024, 0.6486, 0.0405], ["O", 0.4829, 0.9853, 0.9455], ["O", 0.0971, 0.3696, 0.5047], ["O", 0.9957, 0.2347, 0.6803], ["Si", 0.538, 0.2101, 0.4923], ["O", 0.8828, 0.37, 0.2661], ["O", 0.2385, 0.1928, 0.9895], ["Y", 0.0804, 0.7875, 0.4956], ["Y", 0.2825, 0.3188, 0.5319], ["O", 0.4867, 0.3277, 0.559]]}, "structure_after_r2scan": {"lattice_angstrom": [[11.97, -0.212, 0.316], [-0.212, 11.384, 0.351], [0.316, 0.351, 11.282]], "sites_fractional": [["Si", 0.517, 0.814, 0.3999], ["O", 0.8676, 0.1446, 0.1627], ["O", 0.7412, 0.3864, 0.904], ["Y", 0.5504, 0.6627, 0.6742], ["Y", 0.6904, 0.9327, 0.5326], ["O", 0.0305, 0.3573, 0.1221], ["O", 0.5777, 0.1021, 0.5679], ["Y", 0.8959, 0.3822, 0.7894], ["O", 0.4343, 0.9057, 0.3395], ["O", 0.2595, 0.9045, 0.1665], ["O", 0.948, 0.6595, 0.4664], ["Y", 0.805, 0.2237, 0.3271], ["O", 0.2898, 0.7923, 0.5346], ["O", 0.0919, 0.5616, 0.2285], ["Y", 0.7491, 0.2146, 0.0206], ["Si", 0.2757, 0.2191, 0.1112], ["Y", 0.0314, 0.1917, 0.0479], ["O", 0.6482, 0.8525, 0.3603], ["Si", 0.3076, 0.6644, 0.5985], ["Y", 0.8601, 0.7835, 0.7235], ["O", 0.9984, 0.8793, 0.6084], ["Si", 0.7819, 0.4645, 0.2265], ["Y", 0.5556, 0.0784, 0.7678], ["O", 0.3821, 0.0086, 0.7106], ["O", 0.7048, 0.1906, 0.8039], ["O", 0.5548, 0.525, 0.8429], ["O", 0.7953, 0.7534, 0.9114], ["Y", 0.7241, 0.5701, 0.9334], ["O", 0.9739, 0.9149, 0.8413], ["O", 0.0264, 0.7217, 0.0731], ["O", 0.0546, 0.9934, 0.0277], ["O", 0.2491, 0.1659, 0.5902], ["Y", 0.0923, 0.0564, 0.6057], ["Y", 0.2126, 0.7256, 0.1156], ["O", 0.7698, 0.046, 0.392], ["Y", 0.7334, 0.9807, 0.2144], ["O", 0.6311, 0.4994, 0.6002], ["O", 0.9597, 0.2257, 0.4228], ["Y", 0.8487, 0.0743, 0.8046], ["Si", 0.968, 0.2897, 0.5469], ["O", 0.7337, 0.9466, 0.7283], ["Si", 0.0968, 0.9574, 0.892], ["Y", 0.5146, 0.2422, 0.2302], ["Y", 0.9073, 0.8493, 0.0258], ["Y", 0.6548, 0.7038, 0.2175], ["O", 0.5332, 0.7626, 0.8262], ["Y", 0.6012, 0.365, 0.7618], ["O", 0.7187, 0.3497, 0.1767], ["O", 0.3994, 0.5715, 0.5518], ["Y", 0.0382, 0.5313, 0.0407], ["Y", 0.1429, 0.9863, 0.2642], ["Y", 0.8076, 0.5625, 0.5532], ["Y", 0.3579, 0.9894, 0.5112], ["O", 0.4709, 0.4254, 0.2727], ["O", 0.0295, 0.4752, 0.859], ["O", 0.3445, 0.6769, 0.7374], ["O", 0.8225, 0.805, 0.2002], ["O", 0.1674, 0.1837, 0.205], ["O", 0.2612, 0.3667, 0.7331], ["O", 0.3813, 0.1383, 0.1396], ["O", 0.1796, 0.9793, 0.452], ["O", 0.6252, 0.1242, 0.154], ["O", 0.2584, 0.4132, 0.3441], ["O", 0.1809, 0.6045, 0.6077], ["O", 0.3437, 0.5805, 0.1686], ["O", 0.8344, 0.5758, 0.7449], ["O", 0.7782, 0.9997, 0.9865], ["Y", 0.9538, 0.6777, 0.2719], ["O", 0.2184, 0.5835, 0.9707], ["O", 0.7276, 0.7407, 0.6001], ["Y", 0.4355, 0.6091, 0.9827], ["Y", 0.5387, 0.4881, 0.4368], ["O", 0.3808, 0.7788, 0.0212], ["O", 0.189, 0.8597, 0.8983], ["O", 0.5152, 0.6783, 0.3624], ["O", 0.8284, 0.5571, 0.1165], ["O", 0.472, 0.2348, 0.8071], ["O", 0.6, 0.8693, 0.1323], ["O", 0.3286, 0.3528, 0.1301], ["O", 0.6272, 0.2775, 0.3968], ["O", 0.0763, 0.8103, 0.306], ["O", 0.7042, 0.5384, 0.3215], ["Y", 0.1967, 0.5241, 0.7946], ["Y", 0.3663, 0.853, 0.8356], ["O", 0.8707, 0.3779, 0.5896], ["O", 0.5137, 0.8349, 0.5441], ["O", 0.4417, 0.1521, 0.3994], ["O", 0.1349, 0.0679, 0.7995], ["Y", 0.6383, 0.8562, 0.9438], ["O", 0.9139, 0.2217, 0.9109], ["Y", 0.0751, 0.381, 0.3023], ["Y", 0.4337, 0.948, 0.1259], ["Y", 0.2948, 0.1854, 0.7874], ["Si", 0.3448, 0.4516, 0.232], ["O", 0.5995, 0.645, 0.0502], ["O", 0.4952, 0.9774, 0.9283], ["O", 0.087, 0.3612, 0.5242], ["O", 0.9617, 0.186, 0.6559], ["Si", 0.5305, 0.2104, 0.4867], ["O", 0.882, 0.4241, 0.31], ["O", 0.2275, 0.2108, 0.9809], ["Y", 0.0994, 0.7732, 0.4965], ["Y", 0.2709, 0.3541, 0.5429], ["O", 0.4687, 0.3179, 0.5508]]}, "run_times": ["r²SCAN and HSE06 on the channel in our DFT code, 2 runs (3 to 12 atoms): 22 to 28 s each on 16 vCPUs (AMD EPYC, Intel Xeon).", "melt, quench and vibrations of the glass with PET-MAD, 6 runs (104 atoms): 2,905 to 3,006 s each on 4 vCPUs (AMD EPYC).", "r²SCAN relaxation of the glass in our DFT code, 6 runs (104 atoms): 149 to 583 s each on 16 vCPUs (AMD EPYC, Intel Xeon).", "levels of the glass in our DFT code, once with HSE06 and twice with dielectric-dependent PBE0, 6 runs (104 atoms): 224 to 432 s each on 16 vCPUs (AMD EPYC, Intel Xeon).", "melt and quench of the film with PET-MAD, 16 runs (129 atoms): 1,151 to 1,477 s each on 4 vCPUs (AMD EPYC, Intel Xeon).", "relaxation of the sheet on the film with PET-MAD and D3, 16 runs (165 atoms): 363 to 841 s each on 4 vCPUs (AMD EPYC).", "r²SCAN+rVV10 relaxation of the stack in our DFT code, 16 runs (165 atoms): 59 to 158 s each on 16 vCPUs (AMD EPYC, Intel Xeon)."]}